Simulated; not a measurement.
{"formula": "CaZnSi2O6", "space_group": "C2/c", "property": "Bader charges", "method": {"name": "r²SCAN, with Bader's analysis of the density", "program": "our DFT code", "known_error": "In our tests on over 100 crystals, our DFT code's and VASP's mean charges of an element differed by 0.01 e in the median, and by about 0.3 e at most, in perchlorates, where our DFT code's match a calculation with all the electrons."}, "notes": ["Sites are numbered by element in the order of the structure's list, and are given only where an element's atoms differ by 0.05 e or more.", "A Bader charge is not an oxidation state: in a salt it's usually smaller, and in an alloy it also counts how the atoms share the space.", "Our own script averages the atoms' charges, and gives any maximum of the density on a bond between two like atoms of a non-metal or metalloid to those atoms.", "The remaining notes are on the crystal's structure and ground state.", "The gap in r²SCAN is typically 20 to 30% too narrow, by our tests."], "values": {"mean_charges_e": {"Ca": 1.64, "Zn": 1.43, "Si": 3.32, "O": -1.62}, "charges_of_unlike_sites_e": {"O1": -1.56, "O2": -1.59, "O3": -1.7}, "mean_basin_volumes_Å3": {"Ca": 11.7, "Zn": 8.5, "Si": 2.8, "O": 14.2}}, "structure": {"cell": {"a": 9.815, "b": 8.949, "c": 5.257, "beta": 105.94}, "sites": [["Ca", "4e", 0, 0.201, 0.25], ["Zn", "4e", 0, 0.5943, 0.25], ["Si", "8f", 0.2135, 0.0927, 0.7698], ["O", "8f", 0.1164, 0.4111, 0.1441], ["O", "8f", 0.1396, 0.2492, 0.6777], ["O", "8f", 0.1499, 0.0185, 0.0048]], "relaxed_in": "r²SCAN", "starting_structure": "a measured one from the Crystallography Open Database"}, "ground_state": {"method": "r²SCAN", "program": "our DFT code", "energy_above_hull_meV_per_atom": 10, "magnetic_order": "none"}, "run_times": {"this_property": ["Our DFT code, r²SCAN single point with Bader charges (20 atoms, 168 k-points): 15 s on 16 vCPUs (Intel Xeon)."]}}